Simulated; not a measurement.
{"formula": "CrP3O9", "space_group": "P-6c2", "property": "relaxed structure and formation energy", "method": {"name": "r²SCAN+U (U = 1 eV on Cr)", "program": "dft", "known_error": "On oxides and halides with a U in our tests, it missed measured formation enthalpies by 0.03 eV per atom and volumes by 1% on average. Its competing phases and elements may have used any of our builds. Put on one zero, their energies agreed within 0.13 meV per atom in nine of ten, but about one magnetic run in fifty ended in another state."}, "notes": ["A learned potential took the relaxation's first steps, and DFT finished it. No distortion of lower symmetry was looked for, except any that an order of spins or orbitals brings, so the crystal may be unstable against one.", "The hull is built from a list of measured and predicted phases of these elements, in the same method. Most of those were relaxed by a learned potential and then loosely by DFT, which in a few left the potential's cell as it was.", "The energies of the metals with a U, and of O₂, F₂ and Cl₂, each have a shift that is fitted to measured formation enthalpies.", "A label such as O1 counts that element's sites, in the structure's order.", "The formation energy is relative to Cr's fitted energy, black P (measured enthalpies usually start from red P or else from white P, which lies higher) and O₂'s fitted energy.", "Its gap is called direct or indirect in the zone of the magnetic cell, which is twice as large as the crystal's primitive cell and folds its bands.", "In our tests on oxides, the gap in r²SCAN with a U missed measured ones by 0.5 eV on average, and was about as often too wide as too narrow.", "r²SCAN+U can choose the wrong magnetic order, or give one to a crystal that really has none."], "values": {"formation_energy_eV_per_atom": -2.412, "energy_above_hull_meV_per_atom": 19, "band_gap_eV": 3.88, "gap_is_direct": false, "least_direct_gap_eV": 3.93, "density_g_per_cm3": 2.72, "volume_Å3_per_atom": 13.55, "magnetic_order": "antiferromagnetic", "kind_of_order_is_decided_in_this_method": true, "net_moment_μB_per_formula_unit": 0.0, "dimensions_of_bonding": 3, "is_polar": false, "nearest_neighbours_Å": {"P–O": 1.49, "Cr–O": 1.97}, "neighbours": {"Cr": "6 O at 1.97 Å [CrO₆ octahedron]", "P": "4 O (2 at 1.49, 1 at 1.58 and 1 at 1.60 Å)", "O1": "2 P at 1.58 and 1.60 Å (137° apart)", "O2": "1 P at 1.49 Å and 1 Cr at 1.97 Å (P–O–Cr 140°)"}, "lowest_mixture_of_other_formulas": [{"formula": "Cr2P4O13", "space_group": "P2_1/c", "share_of_atoms": 0.731, "formation_energy_eV_per_atom": -2.445, "structure_is_from": "the Materials Project"}, {"formula": "P2O5", "space_group": "Pnma", "share_of_atoms": 0.269, "formation_energy_eV_per_atom": -2.224, "structure_is_from": "the Materials Project"}], "energy_above_that_mixture_meV_per_atom": -27}, "measured": ["Measured on CrP3O9 (Cc): volume 11.86 Å³/atom (293 K, diffraction)."], "structure": {"cell": {"a": 6.527, "c": 9.551}, "sites": [["Cr", "2a", 0, 0, 0], ["P", "6k", 0.1097, 0.3793, 0.25], ["O", "6k", 0.0902, 0.6118, 0.25], ["O", "12l", 0.0046, 0.2512, 0.1168]], "relaxed_in": "r²SCAN+U (U = 1 eV on Cr)", "before_relaxation": {"source": "a calculated one from the Materials Project", "space_group": "P-6c2", "cell": {"a": 6.595, "c": 9.624}, "sites": [["Cr", "2a", 0, 0, 0], ["P", "6k", 0.1113, 0.3794, 0.25], ["O", "6k", 0.0897, 0.61, 0.25], ["O", "12l", 0.0068, 0.2519, 0.1165]]}}, "notes_on_the_results": {"notes": ["Through its 6 O, Cr shares corners with 6 P. Through its 4 O, P shares corners with 2 Cr and 2 P (P–O–P 137°).", "The crystal lies 19 meV per atom above another structure of this formula, a measured one (COD 2106239) in space group P2_1/c. That structure has a formation energy of −2.431 eV per atom and 14.7 Å³ per atom, and is listed with 52 atoms in its primitive cell. On its own mesh of k-points, that structure's gap is 3.7 eV in r²SCAN+U (a full calculation may find another magnetic order, and a gap that differs by about 1 eV).", "Occupations of the d shells' natural orbitals, out of 1 for each spin, with U = 1 eV on Cr: Cr, majority 0.98, 0.97 × 2, 0.26 × 2 and minority 0.21 × 2, 0.08 × 3."]}, "run_times": {"relaxation_and_ground_state": ["The learned potential PET-OMat, first guess at the structure, which DFT may not use (26 atoms): 12 s on 4 vCPUs (Intel Xeon).", "r²SCAN+U single point, 2 runs (26 atoms, spin-polarised): 27 s (48 k-points) and 29 s (144 k-points) on 4 vCPUs.", "r²SCAN+U single point (52 atoms, 72 k-points, spin-polarised): 4 s on one H100 GPU.", "r²SCAN+U relaxation (26 atoms, 48 k-points, spin-polarised, 6 steps): 4 s on one H100 GPU.", "r²SCAN+U single point (26 atoms, 48 k-points, light settings): 21 s on 4 vCPUs (AMD EPYC).", "r²SCAN+U single point, 3 runs (26 atoms, spin-polarised, light settings): from 16 s (48 k-points) to 23 s (4×4×4 k-mesh) on 4 vCPUs (AMD EPYC), summing to 61 s.", "r²SCAN+U single point, 4 runs (52 atoms, spin-polarised, light settings): from 15 s (24 k-points) to 24 s (32 k-points) on 16 vCPUs (AMD EPYC), summing to 69 s.", "r²SCAN+U single point with band energies, 3 runs (52 atoms, 72 k-points, spin-polarised): from 4 s (bands at 7 k-points) to 6 s (bands at 56 k-points) on one H100 GPU, summing to 17 s.", "Together these used 28 vCPU-minutes and 25 s of an H100."]}}